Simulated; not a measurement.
{"formula": "ScCuGe", "space_group": "P-62m", "property": "relaxed structure and formation energy", "method": {"name": "r²SCAN", "program": "dft", "known_error": "On alloys and other crystals with few anions or none in our tests, it missed measured formation enthalpies by 0.05 eV per atom and volumes by 1.5% on average."}, "notes": ["A learned potential took the relaxation's first steps, and DFT finished it. No distortion of lower symmetry was looked for, except any that an order of spins or orbitals brings, so the crystal may be unstable against one.", "The hull is built from a list of measured and predicted phases of these elements, in the same method. Most of those were relaxed by a learned potential and then loosely by DFT, which in a few left the potential's cell as it was.", "In our tests the cohesive energies of 22 transition metals missed by 0.4 eV per atom on average, and a compound carries its elements' errors in proportion.", "The states at the Fermi level are averaged over about 0.1 eV.", "A label such as Ge1 counts that element's sites, in the structure's order.", "The formation energy is relative to hcp Sc (ferromagnetic in r²SCAN, unlike the real metal; the moments lower it by about 40 meV per atom), fcc Cu and diamond Ge.", "The relaxed crystal is itself among the listed phases, one from the Materials Project."], "values": {"formation_energy_eV_per_atom": -0.706, "energy_above_hull_meV_per_atom": 0, "cohesive_energy_eV_per_atom": 4.64, "band_gap_eV": 0.0, "states_at_fermi_level_per_eV_per_atom": 0.15, "unenhanced_sommerfeld_coefficient_mJ_per_K2_per_mol_of_atoms": 0.35, "density_g_per_cm3": 6.23, "volume_Å3_per_atom": 16.1, "magnetic_order": "none", "dimensions_of_bonding": 3, "is_polar": false, "nearest_neighbours_Å": {"Cu–Ge": 2.51, "Sc–Ge": 2.77}, "neighbours": {"Sc": "5 Ge (4 at 2.77 and 1 at 2.78 Å), 6 Cu (2 at 2.92 and 4 at 3.12 Å) and 4 Sc at 3.35 Å", "Cu": "4 Ge (2 at 2.51 and 2 at 2.53 Å), 2 Cu at 2.73 Å and 6 Sc (2 at 2.92 and 4 at 3.12 Å)", "Ge1": "6 Cu at 2.53 Å and 3 Sc at 2.78 Å", "Ge2": "3 Cu at 2.51 Å and 6 Sc at 2.77 Å"}, "shortest_distances_of_other_pairs_Å": {"Ge–Ge": 3.75}, "lowest_mixture_of_other_formulas": [{"formula": "Sc3Cu4Ge4", "space_group": "Immm", "share_of_atoms": 0.55, "formation_energy_eV_per_atom": -0.614, "structure_is_from": "the Materials Project"}, {"formula": "Sc3Cu4Ge2", "space_group": "P-62m", "share_of_atoms": 0.3, "formation_energy_eV_per_atom": -0.56, "structure_is_from": "Alexandria"}, {"formula": "Sc5Ge4", "space_group": "Pnma", "share_of_atoms": 0.15, "formation_energy_eV_per_atom": -0.927, "structure_is_from": "the Materials Project"}], "energy_above_that_mixture_meV_per_atom": -62}, "structure": {"cell": {"a": 6.498, "c": 3.962}, "sites": [["Sc", "3f", 0.4279, 0, 0], ["Cu", "3g", 0.7573, 0, 0.5], ["Ge", "1a", 0, 0, 0], ["Ge", "2d", "1/3", "2/3", 0.5]], "relaxed_in": "r²SCAN", "before_relaxation": {"source": "a calculated one from the Materials Project", "space_group": "P-62m", "cell": {"a": 6.499, "c": 3.967}, "sites": [["Sc", "3f", 0.4281, 0, 0], ["Cu", "3g", 0.7573, 0, 0.5], ["Ge", "1a", 0, 0, 0], ["Ge", "2d", "1/3", "2/3", 0.5]]}}, "notes_on_the_results": {"notes": ["Another structure of this formula, one built by analogy with a form of ScAuGe, in space group P6_3mc, lies 2 meV per atom below the crystal, which counts as a tie, and has nearly the same volume.", "No lower state came from starting with parallel spins.", "It has no gap, as the valence and conduction bands overlap, by at least 0.57 eV."]}, "run_times": {"relaxation_and_ground_state": ["r²SCAN single point, 5 runs (9 atoms): from 14 s (324 k-points, light settings) to 49 s (324 k-points, spin-polarised, light settings) on 4 vCPUs, summing to 2.3 min.", "r²SCAN relaxation (9 atoms, 360 k-points, 6 steps): 57 s on 4 vCPUs (AMD EPYC).", "r²SCAN single point with band energies, 2 runs (9 atoms, 360 k-points): 26 s (bands at 21 k-points) and 32 s (bands at 144 k-points) on 4 vCPUs.", "r²SCAN single point with band energies (9 atoms, 360 k-points, bands at 430 k-points): 23 s on 16 vCPUs (AMD EPYC).", "Together these used 23 vCPU-minutes."]}}